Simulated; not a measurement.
{"formula": "Ba2PtInO6", "space_group": "Fm-3m", "property": "magnetic ordering temperature, exchange couplings and magnons", "method": {"name": "r²SCAN linear response, with a classical Monte Carlo", "program": "The DFT code and UppASD 6.0.2"}, "notes": ["These values belong to the calculated collinear order, which may well not be the real one, and another order would have others.", "The spins are turned slightly, with all the electrons free to relax, and the energy is mapped on E = −Σ J e·e over pairs of unit vectors, so a positive J favours parallel spins.", "The Curie–Weiss temperature is much rougher than an ordering temperature, and can have the wrong sign where couplings compete.", "A coupling's neighbours are the number of such pairs that an atom of its first site has, on average.", "The values leave out spin–orbit coupling.", "The remaining notes are on the crystal's structure and ground state.", "Without a U, r²SCAN can turn an insulating oxide or halide with moments into a metal.", "The magnetic orders were compared without spin–orbit coupling, which is strong on Pt, and can change which is lowest.", "r²SCAN can give a metal moments that are too large, or that the real one lacks, and can choose the wrong order."], "caution": "Some of these results are doubtful; see the notes after them.", "structure": {"cell": {"a": 8.239}, "sites": [["Ba", "8c", 0.25, 0.25, 0.25], ["Pt", "4a", 0, 0, 0], ["In", "4b", 0.5, 0.5, 0.5], ["O", "24e", 0.2414, 0, 0]], "relaxed_in": "r²SCAN", "starting_structure": "a calculated one from the Alexandria database"}, "values": {"curie_temperature_K": 140, "mean_field_temperature_K": 184, "curie_weiss_temperature_K": 184, "model_keeps_the_order": true, "magnon_bandwidth_meV": 125, "spin_wave_stiffness_meV_Å2": 405, "exchange_stiffness_pJ_per_m": 1.2, "mean_spins_with_what_they_induce_μB": {"Pt": 1.0}, "chief_couplings": [{"pair": "Pt–Pt", "distance_Å": 5.83, "neighbours": 12, "J_meV": 4.09}, {"pair": "Pt–Pt", "distance_Å": 8.24, "neighbours": 6, "J_meV": 0.73}, {"pair": "Pt–Pt", "distance_Å": 10.09, "neighbours": 24, "J_meV": -0.13}, {"pair": "Pt–Pt", "distance_Å": 13.03, "neighbours": 24, "J_meV": -0.11}]}, "ground_state": {"method": "r²SCAN", "program": "dft", "energy_above_hull_meV_per_atom": 8, "magnetic_order": "ferromagnetic"}, "notes_on_the_results": {"notes": ["An oxide or a halide without a gap is often a false metal, whose couplings can be far from the real crystal's.", "In this calculation it is a metal.", "All of one atom's couplings add up to: Pt +47.5 meV. The model fades them out between 12 and 24 Å, and each sum is of the faded ones, though the chief couplings are given whole.", "In the model this order is stable against every small turn, so no spiral, canting or other order lies lower.", "Moments this small change their size as they turn, which the model leaves out, so the temperatures may be wrong by a factor of two or more.", "The magnons are from linear spin-wave theory without anisotropy. The higher magnons would be broadened by the electrons' spin flips. The model holds these small moments at a fixed size, so its magnons may be far off.", "The response is on a k-mesh of 729 points, with a smearing of 0.1 eV.", "A metal's distant couplings converge slowly. In our test on 142 metals of up to 16 atoms, by the force theorem, a k-mesh 1.5 times as fine, with the couplings faded out by 36 Å, changed the mean-field temperature by a median 1%. It changed those stiffnesses and magnon speeds that we would give as values by a median 3%, and one in ten by over 14%, and it reversed the order's stability against small turns in 9 of the metals.", "The remaining notes are on the crystal's structure and ground state.", "The Pt ions lie on a symmetry axis and, by a rough count from the net moment, may have their d level partly filled. Uniform strains that split it led to no clearly lower state, but no run started from a Jahn–Teller distortion that alternates from ion to ion. So r²SCAN could have missed a gap that needs such a distortion, or an order of the orbitals or charges.", "Spin–orbit coupling takes the ground state's largest spin moment from 0.32 to 0.12 μB."]}, "run_times": {"this_property": ["r²SCAN single point with exchange couplings (10 atoms, 9×9×9 k-mesh, spin-polarised): 4.8 min on 4 vCPUs (Intel Xeon).", "UppASD, classical Heisenberg Monte Carlo temperature scan with the model's ground state and spin waves (1 spin and 190 couplings per cell, supercells of some thousands of spins): 3.0 min on 2 vCPUs (AMD EPYC).", "Together these used 25 vCPU-minutes."]}}